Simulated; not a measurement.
{"formula": "CsAuBr3", "space_group": "I4/mmm", "property": "relaxed structure and ground state", "method": {"name": "r²SCAN", "program": "dft", "spin_orbit_shift_from": {"band gap": "r²SCAN+SOC", "formation energy": "r²SCAN+SOC"}, "in_general": "The crystal is relaxed with density functional theory in a plane-wave PAW code, using r²SCAN, a meta-GGA functional, with spin. DFT starts from a learned potential's guess (PET-MAD or PET-OMat) where that lies near the starting structure, and from the starting structure too where the guess goes far. A few collinear magnetic orders are tried wherever a moment survives, and the relaxation keeps the starting symmetry unless such an order lowers it. All this is at 0 K, for perfectly ordered crystals, without zero-point energy, spin–orbit coupling, a Hubbard U or long-range dispersion forces."}, "values": {"volume_Å3_per_atom": 34.99, "density_g_per_cm3": 5.41, "formation_energy_eV_per_atom": -1.045, "cohesive_energy_eV_per_atom": 2.66, "band_gap_eV": 0.69, "least_direct_gap_eV": 0.71, "formation_energy_with_spin_orbit_eV_per_atom": -1.04, "band_gap_with_spin_orbit_eV": 0.66, "magnetic_order": "none"}, "structure": {"cell": {"a": 7.805, "c": 11.487}, "sites": [["Cs", "4d", 0, 0.5, 0.25], ["Au", "2a", 0, 0, 0], ["Au", "2b", 0, 0, 0.5], ["Br", "4e", 0, 0, 0.2127], ["Br", "8h", 0.2745, 0.2745, 0]], "relaxed_in": "r²SCAN", "starting_structure": "a calculated one from the Materials Project", "before_relaxation": {"space_group": "I4/mmm", "cell": {"a": 7.81, "c": 11.461}, "sites": [["Cs", "4d", 0, 0.5, 0.25], ["Au", "2a", 0, 0, 0], ["Au", "2b", 0, 0, 0.5], ["Br", "4e", 0, 0, 0.2131], ["Br", "8h", 0.2746, 0.2746, 0]]}}, "notes_on_the_results": {"notes": ["Relaxed CsAuBr₃: space group I4/mmm, 10 atoms in the primitive cell, 34.99 Å³ per atom, 5.41 g/cm³", "Neighbours: Cs has 12 Br (4 at 3.93 and 8 at 3.99 Å) [CsBr₁₂ cuboctahedron]. Au1 has 6 Br (2 at 2.44 and 4 at 3.03 Å, the nearest two 180° apart). Au2 has 6 Br (4 at 2.49 and 2 at 3.30 Å) [AuBr₄ square]. Br1 has 2 Au at 2.44 and 3.30 Å (180° apart) and 4 Cs at 3.93 Å. Br2 has 2 Au at 2.49 and 3.03 Å (180° apart) and 4 Cs at 3.99 Å.", "Formation energy: −1.045 eV per atom, from bcc Cs (space group Im-3m), fcc Au (space group Fm-3m) and solid Br₂ (space group Cmce).", "Magnetism: no moments survive from a start with parallel spins.", "Band gap (r²SCAN): 0.69 eV, indirect, from a point near k = (0.42, 0, 0.02) to a point near k = (0.5, 0, 0.07). At their nearest, the two edges' k-points lie 0.08 Å⁻¹ apart. The least direct gap is 0.71 eV, at a point near k = (0.46, 0, 0). Here k is in the reciprocal axes of the conventional cell.", "Band gap in r²SCAN, with spin–orbit coupling: 0.66 eV, against 0.69 eV without it. With it the least direct gap is 0.69 eV.", "In r²SCAN the coupling raises the formation energy by 0.005 eV per atom, to −1.040."]}, "run_times": {"this_calculation": ["r²SCAN single point, 3 runs (10 atoms): from 6 s (3×3×3 k-mesh, spin-polarised) to 10 s (5×5×5 k-mesh) on 4 vCPUs (AMD EPYC), summing to 23 s.", "r²SCAN relaxation (10 atoms, 3×3×3 k-mesh, 4 steps): 10 s on 4 vCPUs (AMD EPYC).", "r²SCAN single point with band energies (10 atoms, 75 k-points, bands at 60 k-points): 5 s on 16 vCPUs (AMD EPYC).", "r²SCAN single point with band energies, 2 runs (10 atoms, 75 k-points, bands at 33 k-points): 12 s each on 4 vCPUs (AMD EPYC).", "r²SCAN+SOC single point with band energies (10 atoms, 75 k-points, bands at 11 k-points): 10 s on 16 vCPUs (AMD EPYC).", "Together these used 7.8 vCPU-minutes."]}}